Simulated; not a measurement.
{"formula": "La3Fe", "space_group": "Pnma", "property": "magnetic ground state among collinear orders", "method": {"name": "r²SCAN", "program": "dft", "known_error": "On metals of V to Ni other than oxides and halides in our tests, it told rightly whether a magnet has a net moment or is an antiferromagnet in 82 of 96, made strong magnets' net moments 14% too large on average, and gave moments to 13 of 22 that have no magnetic order. Its competing phases and elements may have used any of our builds. Put on one zero, their energies agreed within 0.13 meV per atom in nine of ten, but about one magnetic run in fifty ended in another state."}, "notes": ["The moments are spins alone, and a site's is that within a sphere whose radius is about 0.4 of its atom's shortest bond.", "A label such as La1 counts that element's sites, in the structure's order.", "r²SCAN puts the magnetic metals Cr, Fe and Co too low in energy beside many of their compounds, so one that has been made can seem unstable, most of all where that element is among its competing phases.", "Plain r²SCAN's moments in the antiferromagnetic metals that we tested were about right where the measured ones are large, but 1 to 2 μB too high where those are about 2 μB or less. Plain r²SCAN also gives moments, small or large, to many metals that have no magnetic order."], "caution": "Some of these results are doubtful; see the notes after them.", "values": {"magnetic_order": "antiferromagnetic", "kind_of_order_is_decided_in_this_method": true, "net_moment_μB_per_formula_unit": 0.0, "site_moments_μB": {"La1": [0.05, -0.05], "La2": [0.09, -0.09], "Fe": [1.9, -1.9]}, "list_of_orders": [{"order": "spins opposed in none of the Fe–Fe pairs at 4.66 Å and all at 5.28 Å", "energy_meV_per_magnetic_atom": -27}, {"order": "the ground state's order (spins opposed in all of the Fe–Fe pairs at 4.66 Å and none at 5.28 Å)", "energy_meV_per_magnetic_atom": -21}, {"order": "spins opposed in none of the Fe–Fe pairs at 4.66 Å and half at 5.28 Å (1.5 μB on Fe)", "energy_meV_per_magnetic_atom": -18.1}, {"order": "spins opposed in half of the Fe–Fe pairs at 4.66 Å and all at 5.28 Å", "energy_meV_per_magnetic_atom": -15.9}, {"order": "parallel spins (1.5 μB on Fe)", "energy_meV_per_magnetic_atom": 0}]}, "structure": {"cell": {"a": 7.296, "b": 9.726, "c": 6.945}, "sites": [["La", "4c", 0.0819, 0.25, 0.1191], ["La", "8d", 0.1603, 0.0633, 0.6642], ["Fe", "4c", 0.374, 0.25, 0.9736]], "relaxed_in": "r²SCAN", "starting_structure": "a guess, made by putting other elements into another crystal's structure, and relaxing or resizing it with learned potentials"}, "ground_state": {"method": "r²SCAN", "program": "dft", "energy_above_hull_meV_per_atom": 146}, "notes_on_the_results": {"notes": ["By their coarse meshes of k-points, the list's energies can be several meV off.", "Spins are opposed in all of the Fe–Fe pairs at 4.79 Å and in none at 5.21 Å. The spins form alternating (001) layers, 3.5 Å apart.", "This is the lowest state found from 19 collinear starts. The list's distances and energies, per Fe, are from rougher runs with fewer k-points, on the structure relaxed from parallel spins. With the two compared states relaxed and with the full k-points, this state lies 41 meV per Fe below parallel spins. The order that is lowest in the list ends 9.5 meV per Fe above this one. The list leaves out further states, from −13.8 up."]}}